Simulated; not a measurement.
{"formula": "FeAl", "space_group": "R-3m", "property": "magnetocrystalline anisotropy and orbital moments", "method": {"name": "r²SCAN with spin–orbit coupling, in the projected form, by second variation, summed by tetrahedra, without the spins' canting", "program": "dft", "known_error": "On 20 ferromagnetic metals in our tests, given their measured structures and orders, it had the measured easy direction for 16 and the anisotropy constant within a factor of two for 10, but another order can reverse its sign. r²SCAN has no unique form for spins that can tilt. On 60 random magnets with small cells, in the DFT code but with smearing, older PAW data and coarser k-meshes, the spin–orbit part in its multicollinear form, which we trust less, differed from the projected form's by a median of 21%, and had the other sign for 6."}, "notes": ["The anisotropy field is 2K/M, the magnetic hardness is √(K/μ₀M²), and the bound on the energy product is for a coercivity as large as that field.", "The anisotropy is for 0 K, and includes the dipolar energy. We haven't tested the orbital moments against measurements.", "An element's sites are numbered as they come in the structure.", "The remaining notes are on the crystal's structure and ground state.", "r²SCAN puts the magnetic metals Cr, Fe and Co too low in energy beside many of their compounds, so one that has been made can seem unstable, most of all where that element is among its competing phases.", "r²SCAN can give a metal moments that are too large, or that the real one lacks, and can choose the wrong order."], "caution": "The crystal's structure or ground state is in some doubt; see the notes after the results.", "values": {"anisotropy_constant_MJ_per_m3": 0.3, "anisotropy_energy_meV_per_magnetic_atom": 0.05, "easy_axis": "c", "direction_is_clear_of_the_k_point_error": true, "anisotropy_field_T": 0.74, "magnetic_hardness_parameter": 0.6, "bound_on_the_energy_product_kJ_per_m3": 211, "spin_magnetisation_T": 1.03, "orbital_moments_μB": {"spins along c": {"Fe1": 0.036, "Fe2": 0.07, "Fe3": 0.059, "Al1": -0.002, "Al2": -0.002}, "spins along a": {"Fe1": 0.047, "Fe2": 0.062, "Fe3": 0.06, "Al1": -0.002, "Al2": -0.001}}}, "structure": {"cell": {"a": 12.474, "c": 7.613}, "sites": [["Fe", "3a", 0, 0, 0], ["Fe", "18h", 0.0732, 0.9268, 0.2514], ["Fe", "18h", 0.1148, 0.8852, 0.5761], ["Al", "3b", 0, 0, 0.5], ["Al", "18f", 0.3844, 0, 0], ["Al", "18h", 0.1162, 0.8838, 0.9233]], "relaxed_in": "r²SCAN", "starting_structure": "a guess, made by putting other elements into another crystal's structure, and relaxing or resizing it with learned potentials"}, "ground_state": {"method": "r²SCAN", "program": "dft", "energy_above_hull_meV_per_atom": 11, "magnetic_order": "ferromagnetic", "kind_of_order_is_decided_in_this_method": false}, "notes_on_the_results": {"notes": ["Spin–orbit coupling is added to the collinear state by second variation. In r²SCAN the spin moments within atomic spheres are Fe1 2.40, Fe2 2.67, Fe3 2.39, Al1 −0.11, Al2 −0.09, Al3 −0.07 μB.", "The easy axis is c. Spins at right angles to it, along a, cost 0.050 meV per magnetic atom more, so K = 0.302 MJ/m³, to within about 0.012 from the k-points and how they are summed.", "In meV per magnetic atom, the energy along a less that along c is made of +0.0330 from spin–orbit coupling in second variation with smearing, +0.0031 from removing the smearing and +0.0134 from the dipolar fields between the atoms (without a sample's shape). Half the change in each element's spin–orbit energy is Fe +0.0320, Al +0.0004. That splits what two elements cause together equally between them, and would add up to the first part if second order were exact.", "Orbital moments are means over a site's atoms, projected on orthogonalised (Löwdin) atomic orbitals, in second variation, and positive where parallel to the atom's spin.", "The dipolar part is summed over the spin density of the run without spin–orbit coupling. It leaves out each atom's field on itself, taking an atom to be all the points that lie nearest to it. With touching spheres as the atoms, it would be +0.0137 meV per magnetic atom, in place of +0.0134.", "In its projected form, r²SCAN sees the spin density only along the direction that is being tested, so a tilt of the spins away from that direction has no exchange field. Symmetry lets the spins cant when they lie along some of these directions. The projected form leaves out the energy of that canting, which can exceed the whole anisotropy, and reverse its sign.", "The finest k-mesh has 1,000 points. The directions' energies are summed on it by tetrahedra, which have no smearing but converge more slowly with the k-mesh. The density, the spin and orbital moments and the elements' shares have a Gaussian smearing of 0.1 eV. The PAW data and the cutoff, of 561 eV, are the defaults of the DFT code.", "The remaining notes are on the crystal's structure and ground state.", "The magnetic order is undecided, since the lowest states are too close to rank with confidence."]}, "run_times": {"this_property": ["r²SCAN single point (26 atoms, 5×5×5 k-mesh, spin-polarised): 17 s on 8 vCPUs (Intel Xeon).", "NumPy and SciPy, dipolar sum over the spin density: 11 s on 8 vCPUs (Intel Xeon).", "r²SCAN single point with force-theorem magnetic anisotropy, continued from the converged state (26 atoms, 5×5×5 k-mesh, 10×10×10 k-mesh for the non-self-consistent bands, spin-polarised): 3.7 min on 8 vCPUs (Intel Xeon).", "Together these used 33 vCPU-minutes."]}}